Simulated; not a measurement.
{"formula": "Ca2Rh5AlB2", "space_group": "P4/mbm", "property": "relaxed structure and formation energy", "method": {"name": "r²SCAN", "program": "dft", "known_error": "On alloys and other crystals with few anions or none in our tests, it missed measured formation enthalpies by 0.05 eV per atom and volumes by 1.5% on average. Its competing phases and elements may have used any of our builds. Put on one zero, their energies agreed within 0.13 meV per atom in nine of ten, but about one magnetic run in fifty ended in another state."}, "notes": ["A learned potential took the relaxation's first steps, and DFT finished it. No distortion of lower symmetry was looked for, except any that an order of spins or orbitals brings, so the crystal may be unstable against one.", "The hull is built from a list of measured and predicted phases of these elements, in the same method. Most of those were relaxed by a learned potential and then loosely by DFT, which in a few left the potential's cell as it was.", "In our tests the cohesive energies of 22 transition metals missed by 0.4 eV per atom on average, and a compound carries its elements' errors in proportion.", "The states at the Fermi level are averaged over about 0.1 eV.", "A label such as Rh1 counts that element's sites, in the structure's order.", "Our list of phases has no other structure of this formula, so none was compared."], "values": {"formation_energy_eV_per_atom": -0.722, "energy_above_hull_meV_per_atom": 4, "cohesive_energy_eV_per_atom": 5.46, "band_gap_eV": 0.0, "states_at_fermi_level_per_eV_per_atom": 0.29, "unenhanced_sommerfeld_coefficient_mJ_per_K2_per_mol_of_atoms": 0.69, "density_g_per_cm3": 7.75, "volume_Å3_per_atom": 13.79, "magnetic_order": "none", "dimensions_of_bonding": 3, "is_polar": false, "nearest_neighbours_Å": {"Rh–B": 2.19, "Rh–Al": 2.66, "Ca–B": 2.72}, "neighbours": {"Ca": "3 B (1 at 2.72 and 2 at 2.93 Å), 10 Rh (2 at 2.83, 4 at 2.90 and 4 at 2.97 Å) and 2 Ca at 2.98 Å", "Rh1": "4 B at 2.25 Å, 6 Rh (4 at 2.78 and 2 at 2.98 Å) and 4 Ca at 2.83 Å", "Rh2": "2 B at 2.19 Å (86° apart), 2 Al at 2.66 Å, 6 Rh at 2.78 to 3.12 Å and 4 Ca (2 at 2.90 and 2 at 2.97 Å)", "Al": "8 Rh at 2.66 Å and 2 Al at 2.98 Å", "B": "6 Rh (4 at 2.19 and 2 at 2.25 Å) and 3 Ca (1 at 2.72 and 2 at 2.93 Å)"}, "shortest_distances_of_other_pairs_Å": {"Ca–Al": 3.54}, "lowest_mixture_of_other_formulas": [{"formula": "Ca7Rh20B14", "space_group": "Fmmm", "share_of_atoms": 0.586, "formation_energy_eV_per_atom": -0.693, "structure_is_from": "the Materials Project"}, {"formula": "RhAl", "space_group": "Pm-3m", "share_of_atoms": 0.2, "formation_energy_eV_per_atom": -1.167, "structure_is_from": "the Materials Project"}, {"formula": "CaRh2", "space_group": "P6_3/mmc", "share_of_atoms": 0.139, "formation_energy_eV_per_atom": -0.448, "structure_is_by_analogy": true}, {"formula": "Ca5Rh2", "space_group": "C2/c", "share_of_atoms": 0.075, "formation_energy_eV_per_atom": -0.333, "structure_is_from": "Alexandria"}], "energy_above_that_mixture_meV_per_atom": 4}, "structure": {"cell": {"a": 9.621, "c": 2.98}, "sites": [["Ca", "4g", 0.1767, 0.6767, 0], ["Rh", "2c", 0, 0.5, 0.5], ["Rh", "8j", 0.0686, 0.2192, 0.5], ["Al", "2a", 0, 0, 0], ["B", "4g", 0.3764, 0.8764, 0]], "relaxed_in": "r²SCAN", "before_relaxation": {"source": "a calculated one from the Alexandria database", "space_group": "P4/mbm", "cell": {"a": 9.703, "c": 2.996}, "sites": [["Ca", "4g", 0.1774, 0.6774, 0], ["Rh", "2c", 0, 0.5, 0.5], ["Rh", "8j", 0.068, 0.2188, 0.5], ["Al", "2a", 0, 0, 0], ["B", "4g", 0.3768, 0.8768, 0]]}}, "notes_on_the_results": {"notes": ["The formation energy is relative to fcc Ca, fcc Rh, fcc Al and α-rhombohedral B.", "The relaxed crystal is itself among the listed phases, one from Alexandria.", "No lower state came from starting with parallel spins.", "Its electrons could fill whole bands, but these overlap the next by at least 1.21 eV."]}, "run_times": {"relaxation_and_ground_state": ["The learned potential PET-MAD, first guess at the structure, which DFT may not use (20 atoms): 14 s on 4 vCPUs (AMD EPYC).", "r²SCAN single point, 4 runs (20 atoms): from 9 s (112 k-points, light settings) to 43 s (32 k-points, spin-polarised) on 4 vCPUs, summing to 88 s.", "r²SCAN single point (20 atoms, 324 k-points): 9 s on 16 vCPUs (AMD EPYC).", "r²SCAN relaxation (20 atoms, 144 k-points, 5 steps): 12 s on 16 vCPUs (AMD EPYC).", "r²SCAN single point with band energies (20 atoms, 144 k-points, bands at 114 k-points): 16 s on 16 vCPUs (AMD EPYC).", "Together these used 17 vCPU-minutes."]}}